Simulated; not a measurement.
{"material": "Sr(001) on NbC(110) (rock salt structure)", "family": "metal films on conducting carbides and nitrides", "design": {"metal": "Sr(001)", "substrate": "NbC(110)"}, "interface": "Sr(001) on NbC(110) (rock salt structure)", "metal_structure": "fcc", "model": "A clean film on a clean face, at 0 K. It is strained to a common cell with at least six of its atoms to a layer, and never to a smaller one or a multiple of that, even where the two lattices match, so it usually meets the face at many different sites. The work of adhesion is the work to part them, or twice the metal's surface energy if that is less. The contact angle follows from it by the Young–Dupré equation.", "method": "r²SCAN+rVV10 with PAW at 450 eV, in the DFT code. The learned potential PET-MAD searched for the face's reconstruction and the film's placing, and DFT relaxed the lowest that it found, with the ceramic's lower half held and the film's outer layers rigid. There is no dipole correction. Each material's crystal and surface energy, and an insulator's band edges, were calculated once beforehand, and aren't among this design's timed runs.", "check_against_measurements": {"summary": "The work of adhesion was compared with published wetting, mostly read at second hand (Samsonov 1980, Xiao 1996, Nicholas 1998, Frage 2002, and others). Nearly all is of liquid drops, whose works were divided by 0.78, the median ratio of the liquids' measured tensions to the calculated surface energies. Only six pairs on these crystals were scored, too few for a verdict. Changes between Ag, Cu, Co and Ni on TiN were 0.89 J/m² off, against 1.68 for predicting none. The one change of substrate was 2.7 J/m² off, against a single doubtful angle for Co on ZrN, so the least change is supported only for a change of metal. On TiN and TiC, Ag, Cu, Co and Sn came out 0.5 to 1.2 J/m² too high. Pairs that reacted in the laboratory or were disputed were left out, though some are allowed here, such as Co on TiC. The angle was not scored, and the height is unchecked. Those six are all on the rock salt structure. Two that were found later, Cu on Mo₂C and Ag on Ti₂SnC, were missed by 0.1 and 0.2 J/m². The second was calculated to wet fully, so its value is just twice silver's surface energy. The other structures are unchecked, as are films of Sb, Bi and compounds.", "properties": {"work of adhesion": {"bar": "missed, with an error in a change of 1.30 J/m² where at most 0.45 was allowed, on 4 independent changes where 8 were needed", "least_change_taken_as_resolved": "1.5 J/m²"}}}, "caution": "Some of these results are doubtful; see the notes after them.", "work_of_adhesion_J_per_m2": 0.84, "work_to_part_J_per_m2": 2.38, "work_to_part_before_sides_relax_J_per_m2": 2.96, "work_to_part_by_PET_MAD_J_per_m2": 2.11, "given_back_as_sides_relax_J_per_m2": {"film": 0.54, "ceramic": 0.04}, "contact_angle_degrees": 0, "metal_surface_energy_J_per_m2": 0.42, "ceramic_surface_energy_mean_of_both_faces_J_per_m2": 3.48, "first_layer_above_highest_ceramic_atom_angstrom": 2.01, "first_layer_to_nearest_ceramic_atom": {"Sr–Nb": {"least_angstrom": 3.4, "mean_angstrom": 3.46, "film_atoms": 7, "film_atoms_near_the_least": 7, "near_means_within_angstrom": 0.35}, "Sr–C": {"least_angstrom": 2.53, "mean_angstrom": 2.56, "film_atoms": 7, "film_atoms_near_the_least": 7, "near_means_within_angstrom": 0.35}}, "in_the_top_angstrom_of_a_cell_of_the_bare_face": "1 C and 1 Nb", "area_angstrom2": 127.5, "film_principal_strains": [0.0434, -0.0514], "angle_as_laid_between_film_shortest_in_plane_bond_and_face_shortest_repeat_degrees": 27.9, "k_mesh": [3, 2, 1], "structure_relaxed_by_PET_MAD": {"cell_angstrom": [[-9.494, 0.0, 0.0], [-3.165, -13.426, 0.0], [0.0, 0.0, 30.79]], "elements": ["Nb", "Nb", "Nb", "Nb", "Nb", "Nb", "Nb", "Nb", "Nb", "C", "C", "C", "C", "C", "C", "C", "C", "C", "Nb", "Nb", "Nb", "Nb", "Nb", "Nb", "Nb", "Nb", "Nb", "C", "C", "C", "C", "C", "C", "C", "C", "C", "Nb", "Nb", "Nb", "Nb", "Nb", "Nb", "Nb", "Nb", "Nb", "C", "C", "C", "C", "C", "C", "C", "C", "C", "Nb", "Nb", "Nb", "Nb", "Nb", "Nb", "Nb", "Nb", "Nb", "C", "C", "C", "C", "C", "C", "C", "C", "C", "Nb", "Nb", "Nb", "Nb", "Nb", "Nb", "Nb", "Nb", "Nb", "C", "C", "C", "C", "C", "C", "C", "C", "C", "Nb", "Nb", "Nb", "Nb", "Nb", "Nb", "Nb", "Nb", "Nb", "C", "C", "C", "C", "C", "C", "C", "C", "C", "Sr", "Sr", "Sr", "Sr", "Sr", "Sr", "Sr", "Sr", "Sr", "Sr", "Sr", "Sr", "Sr", "Sr", "Sr", "Sr", "Sr", "Sr", "Sr", "Sr", "Sr", "Sr", "Sr", "Sr", "Sr", "Sr", "Sr", "Sr"], "positions_angstrom": [[-7.911, -6.713, 5.678], [-7.911, -2.238, 5.678], [-4.747, -6.713, 5.678], [-4.747, -2.238, 5.678], [-7.911, -11.188, 5.678], [-11.076, -6.713, 5.678], [-1.582, -2.238, 5.678], [-4.747, -11.188, 5.678], [-11.076, -11.188, 5.678], [-7.911, -8.95, 5.5], [-7.911, -4.475, 5.5], [-4.747, -8.95, 5.5], [-4.747, -4.475, 5.5], [-7.911, -13.426, 5.5], [-11.076, -8.95, 5.5], [-1.582, -4.475, 5.5], [-4.747, -13.426, 5.5], [-11.076, -13.426, 5.5], [-9.494, -8.95, 6.98], [-9.494, -4.475, 6.98], [-6.329, -8.95, 6.98], [-6.329, -4.475, 6.98], [-9.494, -13.426, 6.98], [-3.165, -8.95, 6.98], [-3.165, -4.475, 6.98], [-6.329, -13.426, 6.98], [-3.165, -13.426, 6.98], [-9.493, -6.713, 7.043], [-9.493, -2.237, 7.043], [-6.329, -6.713, 7.043], [-6.329, -2.237, 7.043], [-9.493, -11.188, 7.043], [-3.164, -6.713, 7.043], [-3.164, -2.237, 7.043], [-6.329, -11.188, 7.043], [-3.164, -11.188, 7.043], [-7.911, -6.713, 8.652], [-7.911, -2.238, 8.652], [-4.747, -6.713, 8.652], [-4.747, -2.238, 8.652], [-7.911, -11.188, 8.652], [-1.582, -6.713, 8.652], [-1.582, -2.238, 8.652], [-4.747, -11.188, 8.652], [-11.076, -11.188, 8.652], [-7.911, -8.951, 8.652], [-7.911, -4.475, 8.652], [-4.747, -8.951, 8.652], [-4.747, -4.475, 8.652], [-4.747, 0.0, 8.652], [-11.076, -8.951, 8.652], [-1.582, -4.475, 8.652], [-1.582, 0.0, 8.652], [-7.911, 0.0, 8.652], [-9.5, -8.956, 10.234], [-9.498, -4.472, 10.245], [-6.323, -8.955, 10.233], [-6.328, -4.476, 10.222], [-6.335, 0.012, 10.232], [-3.163, -8.952, 10.263], [-3.161, -4.476, 10.245], [-3.16, 0.013, 10.234], [-0.0, 0.012, 10.254], [-9.504, -6.714, 10.223], [-9.497, -2.236, 10.229], [-6.32, -6.717, 10.22], [-6.341, -2.238, 10.215], [-9.498, -11.188, 10.237], [-3.162, -6.714, 10.234], [-3.154, -2.239, 10.218], [-6.328, -11.187, 10.236], [-3.166, -11.186, 10.242], [-7.917, -6.706, 11.861], [-7.936, -2.244, 11.856], [-4.733, -6.702, 11.862], [-4.75, -2.245, 11.846], [-7.918, -11.194, 11.889], [-1.598, -6.704, 11.874], [-1.565, -2.241, 11.866], [-4.753, -11.183, 11.9], [-11.08, -11.189, 11.901], [-7.914, -8.952, 11.86], [-7.914, -4.479, 11.861], [-4.757, -8.943, 11.877], [-4.748, -4.472, 11.862], [-7.916, -13.435, 11.841], [-11.061, -8.948, 11.881], [-1.579, -4.473, 11.884], [-4.741, -13.425, 11.866], [-11.082, -13.431, 11.868], [-9.494, -8.926, 13.245], [-9.496, -4.476, 13.257], [-6.331, -8.91, 13.24], [-6.334, -4.466, 13.207], [-9.5, -13.477, 13.224], [-3.166, -8.904, 13.274], [-3.163, -4.452, 13.252], [-6.332, -13.457, 13.218], [-3.17, -13.449, 13.275], [-9.468, -6.715, 13.402], [-9.499, -2.242, 13.512], [-6.349, -6.716, 13.39], [-6.314, -2.244, 13.383], [-9.49, -11.196, 13.467], [-3.162, -6.706, 13.512], [-3.19, -2.243, 13.386], [-6.34, -11.191, 13.466], [-3.17, -11.188, 13.468], [-11.366, -2.078, 15.573], [-14.468, -6.542, 15.53], [-14.242, -11.01, 15.518], [-17.409, -11.569, 15.512], [-17.171, -2.34, 15.548], [-10.795, -6.737, 15.581], [-11.083, -11.178, 15.516], [-8.736, -0.194, 19.121], [-11.018, -4.258, 19.188], [-13.274, -8.249, 19.164], [-15.571, -11.946, 19.343], [-14.574, -2.208, 19.037], [-16.822, -5.976, 19.096], [-18.998, -9.758, 19.196], [-11.66, -1.296, 22.258], [-13.92, -5.132, 22.258], [-16.18, -8.968, 22.258], [-18.441, -12.804, 22.258], [-17.537, -3.214, 22.258], [-10.303, -7.05, 22.258], [-12.564, -10.886, 22.258], [-8.721, -0.337, 25.29], [-10.982, -4.173, 25.29], [-13.242, -8.009, 25.29], [-15.502, -11.845, 25.29], [-14.598, -2.255, 25.29], [-16.858, -6.091, 25.29], [-19.119, -9.927, 25.29]]}, "structure_relaxed_by_DFT": {"cell_angstrom": [[-9.494, 0.0, 0.0], [-3.165, -13.426, 0.0], [0.0, 0.0, 30.79]], "elements": ["Nb", "Nb", "Nb", "Nb", "Nb", "Nb", "Nb", "Nb", "Nb", "C", "C", "C", "C", "C", "C", "C", "C", "C", "Nb", "Nb", "Nb", "Nb", "Nb", "Nb", "Nb", "Nb", "Nb", "C", "C", "C", "C", "C", "C", "C", "C", "C", "Nb", "Nb", "Nb", "Nb", "Nb", "Nb", "Nb", "Nb", "Nb", "C", "C", "C", "C", "C", "C", "C", "C", "C", "Nb", "Nb", "Nb", "Nb", "Nb", "Nb", "Nb", "Nb", "Nb", "C", "C", "C", "C", "C", "C", "C", "C", "C", "Nb", "Nb", "Nb", "Nb", "Nb", "Nb", "Nb", "Nb", "Nb", "C", "C", "C", "C", "C", "C", "C", "C", "C", "Nb", "Nb", "Nb", "Nb", "Nb", "Nb", "Nb", "Nb", "Nb", "C", "C", "C", "C", "C", "C", "C", "C", "C", "Sr", "Sr", "Sr", "Sr", "Sr", "Sr", "Sr", "Sr", "Sr", "Sr", "Sr", "Sr", "Sr", "Sr", "Sr", "Sr", "Sr", "Sr", "Sr", "Sr", "Sr", "Sr", "Sr", "Sr", "Sr", "Sr", "Sr", "Sr"], "positions_angstrom": [[-7.911, -6.713, 5.678], [-7.911, -2.238, 5.678], [-4.747, -6.713, 5.678], [-4.747, -2.238, 5.678], [-7.911, -11.188, 5.678], [-11.076, -6.713, 5.678], [-1.582, -2.238, 5.678], [-4.747, -11.188, 5.678], [-11.076, -11.188, 5.678], [-7.911, -8.95, 5.5], [-7.911, -4.475, 5.5], [-4.747, -8.95, 5.5], [-4.747, -4.475, 5.5], [-7.911, -13.426, 5.5], [-11.076, -8.95, 5.5], [-1.582, -4.475, 5.5], [-4.747, -13.426, 5.5], [-11.076, -13.426, 5.5], [-9.494, -8.95, 6.98], [-9.494, -4.475, 6.98], [-6.329, -8.95, 6.98], [-6.329, -4.475, 6.98], [-9.494, -13.426, 6.98], [-3.165, -8.95, 6.98], [-3.165, -4.475, 6.98], [-6.329, -13.426, 6.98], [-3.165, -13.426, 6.98], [-9.493, -6.713, 7.043], [-9.493, -2.237, 7.043], [-6.329, -6.713, 7.043], [-6.329, -2.237, 7.043], [-9.493, -11.188, 7.043], [-3.164, -6.713, 7.043], [-3.164, -2.237, 7.043], [-6.329, -11.188, 7.043], [-3.164, -11.188, 7.043], [-7.911, -6.713, 8.652], [-7.911, -2.238, 8.652], [-4.747, -6.713, 8.652], [-4.747, -2.238, 8.652], [-7.911, -11.188, 8.652], [-1.582, -6.713, 8.652], [-1.582, -2.238, 8.652], [-4.747, -11.188, 8.652], [-11.076, -11.188, 8.652], [-7.911, -8.951, 8.652], [-7.911, -4.475, 8.652], [-4.747, -8.951, 8.652], [-4.747, -4.475, 8.652], [-4.747, 0.0, 8.652], [-11.076, -8.951, 8.652], [-1.582, -4.475, 8.652], [-1.582, 0.0, 8.652], [-7.911, 0.0, 8.652], [-9.49, -8.947, 10.259], [-9.495, -4.476, 10.266], [-6.333, -8.947, 10.258], [-6.33, -4.471, 10.251], [-6.331, -0.001, 10.254], [-3.163, -8.945, 10.268], [-3.163, -4.469, 10.265], [-3.164, -0.001, 10.253], [-0.003, 0.003, 10.273], [-9.5, -6.71, 10.221], [-9.495, -2.234, 10.229], [-6.321, -6.709, 10.218], [-6.337, -2.236, 10.218], [-9.496, -11.188, 10.228], [-3.162, -6.71, 10.23], [-3.158, -2.235, 10.222], [-6.328, -11.186, 10.228], [-3.164, -11.185, 10.235], [-7.914, -6.698, 11.863], [-7.923, -2.247, 11.862], [-4.736, -6.699, 11.859], [-4.746, -2.249, 11.86], [-7.913, -11.19, 11.866], [-1.589, -6.699, 11.88], [-1.573, -2.244, 11.877], [-4.746, -11.18, 11.887], [-11.076, -11.187, 11.889], [-7.912, -8.949, 11.823], [-7.916, -4.472, 11.835], [-4.745, -8.941, 11.846], [-4.74, -4.474, 11.835], [-7.914, -13.426, 11.822], [-11.074, -8.946, 11.845], [-1.582, -4.472, 11.858], [-4.746, -13.424, 11.842], [-11.08, -13.429, 11.843], [-9.483, -8.938, 13.225], [-9.489, -4.468, 13.251], [-6.338, -8.914, 13.225], [-6.328, -4.474, 13.205], [-9.493, -13.467, 13.224], [-3.161, -8.906, 13.265], [-3.168, -4.47, 13.252], [-6.334, -13.439, 13.217], [-3.167, -13.452, 13.265], [-9.474, -6.721, 13.387], [-9.498, -2.229, 13.52], [-6.342, -6.721, 13.39], [-6.318, -2.229, 13.392], [-9.491, -11.191, 13.462], [-3.156, -6.709, 13.519], [-3.181, -2.226, 13.388], [-6.335, -11.181, 13.464], [-3.166, -11.185, 13.456], [-11.386, -2.102, 15.582], [-14.462, -6.608, 15.514], [-14.228, -11.055, 15.499], [-17.412, -11.349, 15.492], [-17.177, -2.351, 15.536], [-10.723, -6.775, 15.6], [-11.096, -11.195, 15.502], [-8.709, -0.204, 18.939], [-11.02, -4.308, 19.07], [-13.272, -8.355, 18.982], [-15.555, -12.054, 19.206], [-14.544, -2.232, 18.84], [-16.838, -5.993, 18.903], [-18.967, -9.728, 19.048], [-11.649, -1.334, 22.082], [-13.91, -5.17, 22.082], [-16.17, -9.006, 22.082], [-18.43, -12.842, 22.082], [-17.526, -3.252, 22.082], [-10.293, -7.088, 22.082], [-12.553, -10.924, 22.082], [-8.711, -0.375, 25.115], [-10.971, -4.211, 25.115], [-13.231, -8.047, 25.115], [-15.492, -11.883, 25.115], [-14.588, -2.293, 25.115], [-16.848, -6.129, 25.115], [-19.108, -9.965, 25.115]]}, "work_of_adhesion_is_capped": "The calculated work to part is larger than the metal's own work of cohesion, so the work of adhesion is the latter. The work to part is the interface's, and a margin of under about 0.1 J/m² doesn't settle which would break first.", "notes_on_the_results": {"warnings": ["The first layer's atoms have moved sideways against one another by 1.5 Å in rms, so that layer has turned or rearranged under the rest of the film, and the results are for that structure. In PET-MAD this placing takes 2.11 J/m² to part, against a median of 2.10 for all 16."]}, "run_times": ["search of a film's placings with PET-MAD (136 atoms): 116 s on 16 vCPUs (Intel Xeon).", "r²SCAN+rVV10 relaxation of a slab, 6 runs (28 to 136 atoms): 26 to 470 s each on 16 vCPUs (AMD EPYC, Intel Xeon)."]}